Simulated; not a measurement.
{"subject": "A step of wet etching: the Si–Ge bond of SiH₃–GeH₃, attacked in water by HF with H₃O⁺, with 3 further water molecules", "context": "The cluster is a free molecule that stands for one site of SiGe, with no lattice to hold it. The etchant is met in acidified HF. Clusters and etchants are crossed systematically, so this needn't be a workable etch, and one step's rate isn't a film's etch rate.", "cluster_smiles": "[SiH3:1][GeH3:2]", "etchant_smiles": "[FH:3].[OH3+]", "numbered_atoms": "1 is the centre, 2 leaves it, and 3 or an atom like it attacks. Protons on N, O, S and halogens are free to move, so the names are of the starting forms.", "total_charge": 1, "method": {"search": "A learned potential (OrbMol-v2), with a correction for the solvent that we fitted to DFT, searched at random for the complexes, intermediates and saddles, with protons passing directly or by way of the other molecules. It kept only paths on which the named etchant breaks the named bond, though a water may bind the centre too, and which leave the cluster's other bonds whole. So an attack by another of the molecules, on another bond or on a capping group may be faster. Most of that search ran on a quicker network that we taught to copy the potential, which then refined the lowest. All structures are closed shells, so no path by way of radicals, or of the solid's own electrons and holes, was searched.", "structures_and_vibrations": "B3LYP-D4 in PySCF, in a C-PCM continuum of water with SMD's radii (but at least 2 Å for metals), then converged the lowest candidates, followed each saddle downhill to both its ends by relaxations in short steps, and gave the vibrations, by differences of its forces. Its basis is def2-SVP on H to F, and def2-TZVP on heavier atoms without the main groups' f functions, with diffuse functions on N, chalcogens and halogens. Every structure, vibration and energy here is from DFT or beyond. ", "energies": "Final energies are single points by PySCF, in the def2-TZVPD basis with density fitting, in SMD's continuum of water at 25 °C, with SMD18's radii for Br and I and at least 2 Å for each metal. Elements past Kr have def2's scalar-relativistic core potentials, and there is no other relativity, no spin–orbit coupling and no counterpoise correction. The second continuum is C-PCM, with 1.2 times the van der Waals radii (1.32 Å for H, and at least 2.4 Å for metals) and no surface tensions. The values in a vacuum are on the same structures. There most ions with two or more negative charges don't bind their last electrons, which only the basis holds in. CCSD(T) is a composite estimate of its basis limit in a vacuum, with ωB97M-V's solvation energy added: Hartree–Fock in quadruple zeta, MP2's correlation extrapolated from triple and quadruple zeta (both by PySCF), and Psi4's DLPNO-CCSD(T) less its local MP2 in triple zeta, with its normal cut-offs, but for a tight one on pairs and looser ones on triples. The bases are jun-cc-pV(n+d)Z for H, B to F and Al to Cl, cc-pwCVnZ for the d block, and aug-cc-pwCVnZ less its highest diffuse shell for the heavier p block, with core potentials from Cu on. The d block's outer cores and the heavier p block's d shells are correlated, and other cores are frozen. On 14 small reactions of ours, the local approximation was 0.014 eV (0.6% of their mean size) from canonical CCSD(T) on average, and at most 0.04 eV (3%), and bound every complex a little too weakly.", "charges_and_bond_orders": "Charges, Wiberg's bond orders (both in intrinsic atomic orbitals) and frontier levels are ωB97M-V's in SMD. Atoms are numbered by their lines in that point's own structure, and angles are in degrees.", "free_energies": "A free energy adds to each method's energy the zero-point and thermal terms of a rigid rotor and harmonic oscillator, with Grimme's free-rotor entropy for soft modes, at 1 mol/L. Each state is the lowest arrangement that was found for it, with no symmetry number or entropy of conformers, so values are for one bond. Changes of conformer and of hydrogen bonds, the moves of protons away from an intermediate's centre or within the reactants' and products' complexes, and a metal's uptake of water are all taken to be fast.", "barriers_and_rates": "The barrier is the largest rise in free energy along the path, from the separate reactants, their complex, or any intermediate that is reached before that rise's top. B3LYP-D4, with estimated thermal terms, judges which minima off the path are so reached. But where such a minimum seemed deep enough to raise the barrier, and its way in lay within about 30 kJ/mol of that top, ωB97M-V at 25 °C settles it for all methods. Every method's barrier is along the path that is lowest by ωB97M-V, which needn't be its own lowest. Rates are Eyring's, with no tunnelling or recrossing. The continuum is that of pure water at 25 °C at every temperature, which is a rough stand-in for a hot or concentrated bath, and its own entropy is counted in the energy. Bringing molecules together costs a gas's entropy here, so a barrier from the separate reactants probably grows too fast with temperature, by roughly 15 kJ/mol in 100 K, and these rates give no reliable activation energy."}, "known_errors": "These calculations missed their check against measurements, in every method. On 31 measured rates of molecules in water, ωB97M-V's barriers are 13 kJ/mol (17%) off on average, which is over a hundredfold in rate. It orders 49 of 53 clearly different pairs of molecules' rates rightly, but its differences are about as far off as the measured ones are large. Against 19 etch rates of Si, Ge and their compounds, each taken as one site's barrier, it's 27 kJ/mol (30%) off, and orders only 16 of 21 clear pairs rightly, so it doesn't predict selectivities. Its 22 activation energies are 30 kJ/mol (51%) too low on average. No molecule tested an oxidation, fluoride's attack on Si, or any bond of Si or Ge but Si–O, and nothing tested HfO₂, ZrO₂, a low-k film or any III–V compound but AlN. For bonds of Ge, ωB97M-V rightly makes SiGe slower than Si in TMAH, but with a barrier 40 kJ/mol (46%) too high. That of Ge in H₂O₂ is 57 (83%) too high, which wrongly makes it slower than Si there, though it really etches far faster. In our own tests, three new searches in place of the one, with an earlier and less thorough way of following them up, moved 102 barriers by 4 kJ/mol (6%) on average, 13 of them by over 10, and by at most 26. Converging and vibrating the structures again in a triple-zeta basis on every atom moved 21 smaller cases' barriers by 1.2 kJ/mol (1.4%) on average, and by at most 4. The forces leave out the grid's response. Adding it, on a finer grid, moved 34 structures' free energies by 0.3 kJ/mol on average (0.4% of a typical barrier), and by at most 3.", "separate_reactants": {"about": "The zero of every level is the cluster alone at 1 mol/L, and the etchant together with its waters at 1 mol/L, each in the continuum. That leaves out the coming together of HF and H₃O⁺ from a dilute bath, whose free energy is +21 kJ/mol by ωB97M-V at 1 mol/L, from three waters round each.", "cluster": {"centre": "Si1", "centre's_charge": 0.43, "centre's_neighbours": [{"atoms": "Si1–Ge2", "group": "GeH₃, which leaves", "length_ang": 2.39, "bond_order": 1.01, "charge": 0.23}, {"atoms": "Si1–H3", "group": "H", "length_ang": 1.486, "bond_order": 0.96, "charge": -0.13, "angle_from_the_leaving_atom": 110}, {"atoms": "Si1–H4", "group": "H", "length_ang": 1.486, "bond_order": 0.96, "charge": -0.13, "angle_from_the_leaving_atom": 110}, {"atoms": "Si1–H5", "group": "H", "length_ang": 1.486, "bond_order": 0.96, "charge": -0.13, "angle_from_the_leaving_atom": 110}], "highest_filled_eV": -10.049, "lowest_empty_eV": 1.314}, "etchant_with_its_waters": {"molecules": "HF + H₃O⁺ + 3 H₂O", "highest_filled_eV": -12.274, "imaginary_modes_counted_as_real_per_cm": ["30i"]}}, "mechanism": "direct: no adduct of the new group was found to lie on the path", "lowest_path_found": [{"point": "the reactants' complex", "molecules": "GeSiH₆ + HF + H₃O⁺ + 3 H₂O", "free_energy_at_25_C_kJ_per_mol": {"ωB97M-V": 29.6, "PBE0-D3(BJ)": 26.8, "r²SCAN-D4": 29.5, "LC-ωPBE-D3(BJ)": 27.5, "CCSD(T)": 32.3, "ωB97M-V in C-PCM": 44.3}, "energy_without_thermal_terms_by_ωB97M-V_kJ_per_mol": -18.7, "centre": "Si1", "centre's_charge": 0.42, "centre's_neighbours": [{"atoms": "Si1–Ge2", "group": "GeH₃, which leaves", "length_ang": 2.391, "bond_order": 1.01, "charge": 0.22}, {"atoms": "Si1–H8", "group": "H", "length_ang": 1.486, "bond_order": 0.96, "charge": -0.12, "angle_from_the_leaving_atom": 110}, {"atoms": "Si1–H9", "group": "H", "length_ang": 1.487, "bond_order": 0.96, "charge": -0.13, "angle_from_the_leaving_atom": 110}, {"atoms": "Si1–H10", "group": "H", "length_ang": 1.483, "bond_order": 0.96, "charge": -0.14, "angle_from_the_leaving_atom": 110}]}, {"point": "saddle 1", "what": "Between the two ends of its descents, Si1–F3 forms, Si1–Ge2 breaks, H15 moves from F3 to O4, H16 moves from O4 to O7 and H23 moves from O7 to Ge2.", "unstable_mode_per_cm": "102i", "that_mode_mostly_changes": ["Si1–Ge2", "Ge2–H23"], "free_energy_at_25_C_kJ_per_mol": {"ωB97M-V": 118.6, "PBE0-D3(BJ)": 121.5, "r²SCAN-D4": 118.2, "LC-ωPBE-D3(BJ)": 133.8, "CCSD(T)": 127.3, "ωB97M-V in C-PCM": 142.0}, "energy_without_thermal_terms_by_ωB97M-V_kJ_per_mol": 63.5, "centre": "Si1", "centre's_charge": 0.85, "centre's_neighbours": [{"atoms": "Si1–Ge2", "group": "GeH₃, which leaves", "length_ang": 2.819, "bond_order": 0.51, "charge": -0.18}, {"atoms": "Si1–F3", "group": "F", "length_ang": 1.737, "bond_order": 0.42, "charge": -0.62, "hydrogen_bonds_accepted": 1, "angle_from_the_leaving_atom": 171}, {"atoms": "Si1–H8", "group": "H", "length_ang": 1.477, "bond_order": 0.91, "charge": -0.18, "angle_from_the_leaving_atom": 89}, {"atoms": "Si1–H9", "group": "H", "length_ang": 1.478, "bond_order": 0.91, "charge": -0.16, "angle_from_the_leaving_atom": 76}, {"atoms": "Si1–H10", "group": "H", "length_ang": 1.477, "bond_order": 0.91, "charge": -0.18, "angle_from_the_leaving_atom": 88}], "other_changing_bonds": [{"atoms": "Ge2–H23", "length_ang": 2.349, "bond_order": 0.09}, {"atoms": "F3–H15", "length_ang": 4.024, "bond_order": 0}, {"atoms": "O4–H16", "length_ang": 1.485, "bond_order": 0.21}, {"atoms": "O7–H16", "length_ang": 1.045, "bond_order": 0.61}]}, {"point": "the products' complex", "molecules": "SiH₃F + GeH₄ + H₃O⁺ + 3 H₂O", "free_energy_at_25_C_kJ_per_mol": {"ωB97M-V": -57.6, "PBE0-D3(BJ)": -33.2, "r²SCAN-D4": -39.6, "LC-ωPBE-D3(BJ)": -46.6, "CCSD(T)": -54.8, "ωB97M-V in C-PCM": -49.0}, "energy_without_thermal_terms_by_ωB97M-V_kJ_per_mol": -98.7, "centre": "Si1", "centre's_charge": 1.07, "centre's_neighbours": [{"atoms": "Si1–Ge2", "group": "GeH₄, which leaves", "length_ang": 4.253, "bond_order": 0, "charge": 0.39}, {"atoms": "Si1–F3", "group": "F", "length_ang": 1.646, "bond_order": 0.58, "charge": -0.61, "hydrogen_bonds_accepted": 0}, {"atoms": "Si1–H8", "group": "H", "length_ang": 1.473, "bond_order": 0.92, "charge": -0.18}, {"atoms": "Si1–H9", "group": "H", "length_ang": 1.473, "bond_order": 0.92, "charge": -0.17}, {"atoms": "Si1–H10", "group": "H", "length_ang": 1.475, "bond_order": 0.93, "charge": -0.16}], "imaginary_modes_counted_as_real_per_cm": ["55i"]}], "barrier": {"at_25_C_kJ_per_mol": {"ωB97M-V": 118.6, "PBE0-D3(BJ)": 121.5, "r²SCAN-D4": 118.2, "LC-ωPBE-D3(BJ)": 133.8, "CCSD(T)": 127.3, "ωB97M-V in C-PCM": 142.0}, "range_over_the_methods_kJ_per_mol": 23.8, "that_range_as_percent_of_ωB97M-V's_barrier": 20, "by_ωB97M-V_it_runs": "from the separate reactants to saddle 1", "its_parts_by_ωB97M-V_kJ_per_mol": {"energy_in_a_vacuum": 187.1, "the_continuum": -123.6, "zero_point_energy": 9.5, "thermal_enthalpy": 1.5, "minus_T_times_entropy": 44.0}, "the_same_rise_by_the_structures'_B3LYP-D4_kJ_per_mol": 136.0}, "rates": [{"celsius": 25, "barrier_by_ωB97M-V_kJ_per_mol": 118.6, "log10_of_the_rate_per_second_with_1_mol_per_L_of_etchant_with_its_parts_together": {"ωB97M-V": -8.0, "PBE0-D3(BJ)": -8.5, "r²SCAN-D4": -7.9, "LC-ωPBE-D3(BJ)": -10.6, "CCSD(T)": -9.5, "ωB97M-V in C-PCM": -12.1}}, {"celsius": 80, "barrier_by_ωB97M-V_kJ_per_mol": 127.3, "log10_of_the_rate_per_second_with_1_mol_per_L_of_etchant_with_its_parts_together": {"ωB97M-V": -6.0, "PBE0-D3(BJ)": -6.4, "r²SCAN-D4": -5.9, "LC-ωPBE-D3(BJ)": -8.2, "CCSD(T)": -7.2, "ωB97M-V in C-PCM": -9.4}}], "another_path": {"mechanism": "associative: the centre takes a new group, and the bond breaks afterwards", "points": ["the reactants' complex", {"point": "saddle 2", "what": "Between the two ends of its descents, Si1–F3 forms, H14 moves from F3 to O5 and H19 moves from O5 to O6.", "unstable_mode_per_cm": "147i", "that_mode_mostly_changes": ["Si1–F3", "F3–H14"], "free_energy_at_25_C_kJ_per_mol": {"ωB97M-V": 111.4, "PBE0-D3(BJ)": 112.6, "r²SCAN-D4": 111.4, "LC-ωPBE-D3(BJ)": 117.2, "CCSD(T)": 123.9, "ωB97M-V in C-PCM": 143.2}, "energy_without_thermal_terms_by_ωB97M-V_kJ_per_mol": 45.2, "centre": "Si1", "centre's_charge": 0.61, "centre's_neighbours": [{"atoms": "Si1–Ge2", "group": "GeH₃, which leaves", "length_ang": 2.458, "bond_order": 0.87, "charge": 0.09}, {"atoms": "Si1–F3", "group": "F", "length_ang": 2.11, "bond_order": 0.2, "charge": -0.69, "hydrogen_bonds_accepted": 1, "angle_from_the_leaving_atom": 175}, {"atoms": "Si1–H8", "group": "H", "length_ang": 1.482, "bond_order": 0.92, "charge": -0.17, "angle_from_the_leaving_atom": 96}, {"atoms": "Si1–H9", "group": "H", "length_ang": 1.48, "bond_order": 0.94, "charge": -0.15, "angle_from_the_leaving_atom": 101}, {"atoms": "Si1–H10", "group": "H", "length_ang": 1.482, "bond_order": 0.92, "charge": -0.17, "angle_from_the_leaving_atom": 96}], "other_changing_bonds": [{"atoms": "F3–H14", "length_ang": 1.41, "bond_order": 0.21}, {"atoms": "O5–H14", "length_ang": 1.044, "bond_order": 0.62}, {"atoms": "O5–H19", "length_ang": 1.487, "bond_order": 0.21}, {"atoms": "O6–H19", "length_ang": 1.047, "bond_order": 0.61}]}, {"point": "intermediate 1", "what": "an adduct", "molecules": "GeSiH₆F⁻ + 2 H₃O⁺ + 2 H₂O", "free_energy_at_25_C_kJ_per_mol": {"ωB97M-V": 107.8, "PBE0-D3(BJ)": 110.4, "r²SCAN-D4": 109.6, "LC-ωPBE-D3(BJ)": 118.5, "CCSD(T)": 118.8, "ωB97M-V in C-PCM": 142.0}, "energy_without_thermal_terms_by_ωB97M-V_kJ_per_mol": 38.6, "centre": "Si1", "centre's_charge": 0.7, "centre's_neighbours": [{"atoms": "Si1–Ge2", "group": "GeH₃, which leaves", "length_ang": 2.519, "bond_order": 0.79, "charge": 0.04}, {"atoms": "Si1–F3", "group": "F", "length_ang": 1.882, "bond_order": 0.3, "charge": -0.67, "hydrogen_bonds_accepted": 1, "angle_from_the_leaving_atom": 174}, {"atoms": "Si1–H8", "group": "H", "length_ang": 1.487, "bond_order": 0.9, "charge": -0.19, "angle_from_the_leaving_atom": 90}, {"atoms": "Si1–H9", "group": "H", "length_ang": 1.487, "bond_order": 0.9, "charge": -0.19, "angle_from_the_leaving_atom": 90}, {"atoms": "Si1–H10", "group": "H", "length_ang": 1.484, "bond_order": 0.92, "charge": -0.17, "angle_from_the_leaving_atom": 96}]}, {"point": "saddle 3", "what": "Between the two ends of its descents, Si1–Ge2 breaks and H15 moves from O4 to Ge2.", "unstable_mode_per_cm": "78i", "that_mode_mostly_changes": ["Ge2–H15"], "free_energy_at_25_C_kJ_per_mol": {"ωB97M-V": 122.0, "PBE0-D3(BJ)": 128.8, "r²SCAN-D4": 128.4, "LC-ωPBE-D3(BJ)": 144.0, "CCSD(T)": 130.4, "ωB97M-V in C-PCM": 162.5}, "energy_without_thermal_terms_by_ωB97M-V_kJ_per_mol": 57.3, "centre": "Si1", "centre's_charge": 0.93, "centre's_neighbours": [{"atoms": "Si1–Ge2", "group": "GeH₃, which leaves", "length_ang": 2.912, "bond_order": 0.44, "charge": -0.19}, {"atoms": "Si1–F3", "group": "F", "length_ang": 1.694, "bond_order": 0.47, "charge": -0.66, "hydrogen_bonds_accepted": 0, "angle_from_the_leaving_atom": 175}, {"atoms": "Si1–H8", "group": "H", "length_ang": 1.476, "bond_order": 0.91, "charge": -0.19, "angle_from_the_leaving_atom": 85}, {"atoms": "Si1–H9", "group": "H", "length_ang": 1.478, "bond_order": 0.91, "charge": -0.18, "angle_from_the_leaving_atom": 76}, {"atoms": "Si1–H10", "group": "H", "length_ang": 1.476, "bond_order": 0.91, "charge": -0.18, "angle_from_the_leaving_atom": 83}], "other_changing_bonds": [{"atoms": "Ge2–H15", "length_ang": 2.701, "bond_order": 0}]}, "the products' complex"], "barrier_at_25_C_kJ_per_mol": {"ωB97M-V": 122.0, "PBE0-D3(BJ)": 128.8, "r²SCAN-D4": 128.4, "LC-ωPBE-D3(BJ)": 144.0, "CCSD(T)": 130.4, "ωB97M-V in C-PCM": 162.5}}, "net_reaction": {"about": "That bond's reaction with the neutral reagent, between separate molecules in the continuum with no explicit water, each at 1 mol/L but for water, which is pure. Against eight measured equilibria, ωB97M-V's net reactions are 28 kJ/mol (109%) too favourable for the four in which HF replaces a borate's OH, and 6 (47%) off on average for the rest. Against the NBS tables (Wagman et al., J. Phys. Chem. Ref. Data 11, Suppl. 2, 1982), ωB97M-V in SMD hydrates a lone HF 14 kJ/mol (43%) too weakly, and a water 4 kJ/mol (16%) too strongly, which by itself makes the side with HF too high.", "smiles": "F + [SiH3][GeH3] >> F[SiH3] + [GeH4]", "free_energy_at_25_C_kJ_per_mol": {"ωB97M-V": -100.3, "PBE0-D3(BJ)": -81.8, "r²SCAN-D4": -96.2, "LC-ωPBE-D3(BJ)": -90.6, "CCSD(T)": -96.5, "ωB97M-V in C-PCM": -101.6}, "energy_without_thermal_terms_by_ωB97M-V_kJ_per_mol": -94.6}, "other_saddles_or_held_points": {"about": "These are the structures' own B3LYP-D4 energies, with no thermal terms, above the reactants' complex. None is on the paths above.", "list": [{"between": ["the products' complex", "an intermediate with the bond broken and a new group on the centre"], "is_a_saddle": true, "energy_kJ_per_mol": 90.8, "changing_bonds_ang": ["Ge–H 2.04", "O–H 1.10", "O–H 1.20", "O–H 1.22"]}, {"between": ["intermediate 1", "an intermediate with the bond broken and a new group on the centre"], "is_a_saddle": true, "energy_kJ_per_mol": 93.1, "changing_bonds_ang": ["Si–Ge 2.96"]}]}, "starts_in_the_search": 7767, "series": ["Si–GeH₃, with H or GeH₃ on the centre, in which what changes is the number of GeH₃ groups on the centre", "Si–GeH₃, with H or OH on the centre, in which what changes is the number of OH groups on the centre", "Si–GeH₃, with H or F on the centre, in which what changes is the number of F groups on the centre", "MH₃–M′H₃, in which what changes is the elements M and M′", "SiH₃–GeH₃ with each etchant"], "structures_ang": {"the separate cluster": ["Si -0.064 -1.006 -0.659", "Ge 0.063 0.990 0.649", "H -1.444 -1.201 -1.174", "H 0.865 -0.924 -1.816", "H 0.305 -2.189 0.162", "H -0.323 2.220 -0.197", "H 1.495 1.201 1.182", "H -0.896 0.911 1.854"], "the reactants' complex": ["Si -2.158 -0.355 -0.498", "Ge -1.737 -2.231 0.923", "F 1.044 2.655 -1.495", "O 1.905 0.566 -2.196", "O 0.119 2.600 0.877", "O 0.858 0.494 1.877", "O 1.787 -1.120 -0.098", "H -3.117 -0.728 -1.571", "H -2.737 0.768 0.284", "H -0.899 0.110 -1.130", "H -0.704 -3.176 0.273", "H -3.029 -3.031 1.185", "H -1.172 -1.776 2.286", "H 0.419 1.632 1.328", "H 1.849 -0.094 -1.451", "H 1.371 0.201 -2.921", "H 1.422 1.699 -1.820", "H -0.853 2.645 0.844", "H 0.457 2.631 -0.075", "H 0.132 0.024 2.323", "H 1.189 -0.125 1.172", "H 2.655 -1.504 0.114", "H 1.198 -1.882 -0.231"], "saddle 1": ["Si 1.406 0.727 -0.811", "Ge 1.375 -1.357 -2.709", "F 1.646 2.091 0.237", "O -0.987 -1.154 1.659", "O -0.169 2.941 1.983", "O -1.980 1.304 1.812", "O -1.306 -1.778 -0.770", "H 0.020 1.066 -1.192", "H 2.515 1.057 -1.730", "H 1.609 -0.307 0.225", "H 2.827 -1.966 -2.637", "H 0.576 -2.673 -3.087", "H 1.429 -0.685 -4.135", "H 0.562 2.664 1.378", "H -0.040 -1.169 1.886", "H -1.176 -1.569 0.246", "H -1.420 -1.766 2.281", "H 0.206 2.952 2.879", "H -1.157 2.036 1.891", "H -2.463 1.464 0.980", "H -1.599 0.375 1.762", "H -1.403 -2.744 -0.883", "H -0.472 -1.508 -1.266"], "the products' complex": ["Si -0.354 0.072 -2.295", "Ge 2.837 0.926 0.384", "F 0.962 0.711 -3.049", "O -0.861 1.774 1.752", "O -1.460 -0.702 1.418", "O -2.471 -0.958 -0.967", "O 0.737 -2.027 1.334", "H 0.186 -1.030 -1.480", "H -0.909 1.188 -1.509", "H -1.227 -0.374 -3.398", "H 2.876 -0.412 -0.373", "H 2.721 0.659 1.895", "H 4.118 1.726 0.092", "H -0.573 -1.222 1.397", "H -0.081 1.991 1.213", "H 1.360 -1.730 2.019", "H 1.615 1.736 -0.086", "H -1.236 0.292 1.535", "H -1.899 -0.815 0.510", "H -2.671 -1.878 -1.209", "H -3.298 -0.469 -1.115", "H 1.186 -1.834 0.493", "H -1.557 2.375 1.439"], "saddle 2": ["Si 1.897 0.009 -0.537", "Ge 1.567 -2.109 -1.739", "F 1.997 1.820 0.541", "O -1.897 -1.019 -0.046", "O -0.309 2.071 1.322", "O -0.994 -0.174 2.249", "O -1.800 1.520 -0.639", "H 0.928 0.787 -1.344", "H 3.340 0.242 -0.774", "H 1.488 -0.514 0.789", "H 2.371 -3.347 -1.236", "H 0.078 -2.588 -1.622", "H 1.811 -2.101 -3.279", "H 0.692 2.042 1.029", "H -2.771 -1.446 -0.050", "H -1.882 0.513 -0.523", "H -1.306 -1.604 -0.559", "H -0.465 2.877 1.840", "H -0.677 0.783 1.967", "H -0.211 -0.676 2.545", "H -1.340 -0.616 1.401", "H -1.328 1.682 -1.478", "H -1.189 1.852 0.144"], "intermediate 1": ["Si -1.002 -0.324 -1.688", "Ge -1.659 2.102 -1.523", "F -0.414 -2.111 -1.653", "O -0.371 -1.028 2.199", "O 2.412 -0.102 0.375", "O 0.571 1.300 1.542", "O 1.032 -2.253 0.450", "H -1.660 -0.594 -0.381", "H 0.431 0.067 -1.765", "H -1.743 -0.605 -2.942", "H -3.165 2.495 -1.332", "H -1.191 3.111 -2.628", "H -1.019 2.760 -0.235", "H 1.946 -1.024 0.358", "H 0.495 -2.335 -0.398", "H -1.320 -1.110 1.986", "H -0.090 -0.067 1.999", "H 2.549 0.180 -0.550", "H 1.747 0.545 0.801", "H 0.844 1.890 2.265", "H 0.011 1.839 0.944", "H 1.443 -3.113 0.637", "H 0.153 -1.624 1.537"], "saddle 3": ["Si 2.472 1.792 -0.685", "Ge 1.688 -1.013 -0.722", "F 2.975 3.405 -0.810", "O -0.402 0.335 1.775", "O -1.655 -1.912 1.448", "O -1.844 -0.941 -0.976", "O -1.718 1.526 -0.112", "H 1.147 2.020 -0.076", "H 2.514 1.434 -2.118", "H 3.551 1.286 0.186", "H 0.511 -1.298 -1.788", "H 2.774 -1.891 -1.473", "H 1.227 -2.122 0.323", "H -2.460 -2.084 1.966", "H 0.489 0.181 1.384", "H -2.547 1.985 0.108", "H -0.873 -0.572 1.769", "H -1.101 -2.708 1.527", "H -1.855 -1.417 -0.079", "H -1.865 0.049 -0.754", "H -0.935 -1.118 -1.361", "H -0.907 0.910 1.098", "H -1.187 2.154 -0.631"]}, "run_times": ["search by a learned potential (OrbMol-v2) plus a model of solvation, 2 runs (15 to 23 atoms): 392 to 966 s each on 16 vCPUs (AMD EPYC).", "convergence of saddles, with the descents to their ends, by B3LYP-D4 in C-PCM water, in PySCF, 5 runs (23 atoms): 380 to 1,045 s each on 8 vCPUs (AMD EPYC, Intel Xeon).", "relaxation of the lowest candidates by B3LYP-D4 in C-PCM water, in PySCF, 3 runs (23 atoms): 385 to 423 s each on 8 vCPUs (AMD EPYC, Intel Xeon).", "vibrations by B3LYP-D4 in C-PCM water, in PySCF, 6 runs (23 atoms): 403 to 579 s each on 16 vCPUs (AMD EPYC, Intel Xeon).", "def2-TZVPD single points in PySCF, in four functionals in SMD water, and in ωB97M-V also in C-PCM and a vacuum, 13 runs (2 to 23 atoms): 11 to 602 s each on 4 vCPUs (AMD EPYC, Intel Xeon).", "search by a learned potential (OrbMol-v2) plus a model of solvation, 4 runs (2 to 8 atoms): 11 to 20 s each on 4 vCPUs (AMD EPYC).", "relaxation of the lowest candidates by B3LYP-D4 in C-PCM water, in PySCF, 5 runs (2 to 15 atoms): 12 to 165 s each on 4 vCPUs (AMD EPYC, Intel Xeon).", "vibrations by B3LYP-D4 in C-PCM water, in PySCF, 5 runs (2 to 15 atoms): 7 to 311 s each on 4 vCPUs (AMD EPYC)."]}